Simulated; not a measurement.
{"formula": "CaAs", "space_group": "P-62m", "property": "doping limits", "method": {"name": "r²SCAN+rVV10 supercells of the charged native defects, at one k-point, corrected for their size, and set against HSE06's band edges", "program": "VASP 6.6.1, with our DFT code for the band edges and the permittivity, and pydefect 0.10.1 for the correction", "known_error": "Where two crystals' limits differed by 0.75 eV or more, the one with the lower value had reached the higher measured carrier density in 26 of 26 p-type pairs, mostly against three oxides, and 36 of 47 n-type ones, and in wide gaps the limits can be too hopeful by 0.7 eV or more."}, "notes": ["A limit is the Fermi level at which the first of these native defects costs nothing, and says nothing of whether a dopant dissolves or is shallow."], "caution": "The crystal's structure or ground state is in some doubt; see the notes after the results.", "values": {"host_band_gap_eV": 0.39, "p_type_limit_above_valence_band_eV": -0.85, "n_type_limit_below_conduction_band_eV": -0.35, "growth_for_these_limits": "the best for each doping"}, "structure": {"cell": {"a": 7.831, "c": 5.884}, "sites": [["Ca", "3f", 0.3156, 0, 0], ["Ca", "3g", 0.6496, 0, 0.5], ["As", "2e", 0, 0, 0.2879], ["As", "4h", "1/3", "2/3", 0.2171]], "relaxed_in": "r²SCAN+rVV10", "starting_structure": "a measured one from the Crystallography Open Database"}, "ground_state": {"method": "r²SCAN+rVV10", "program": "our DFT code", "energy_above_hull_meV_per_atom": 0, "magnetic_order": "none"}, "notes_on_the_results": {"notes": ["The limits are from vacancies of Ca and As; the vacancy of a whole As₂ group; interstitial Ca and As; the antisites Ca on As and As on Ca. Net charges are in brackets, with any spin. The elements' usual charges are no guide here, so each is taken with its electrons paired at growing charges of both signs, up to one that is too great for it, and beyond 4 only as far as its ions' full charges lead. One that involves only Ca keeps its usual charge, though. Unpaired electrons are tried where one of those states has a level for them. A listed state needn't be the defect's stable one anywhere in the gap, and at a high charge may include carriers that the host traps beside it. A defect that rebuilds its bonds in a way that wasn't calculated may cost less, which would make a limit too hopeful. No group was calculated as an interstitial. The supercell has 48 atoms, and its images lie 9.8 Å apart. There, at one mean-value k-point, away from Γ, VASP relaxed 99 defect structures with PBEsol, and then, with r²SCAN+rVV10, each defect's best at each charge that it held. A relaxation stops, often at its first step in the second functional, once it is predicted to gain under 4 meV more in the first or 8 meV in the second, and that gain is counted. One that runs out of steps may have up to 50 meV left. The size correction (after Kumagai and Oba) uses a static permittivity of 9.9 to 18.8 by axis. That permittivity may not be converged.", "Aligned by the mean electrostatic potential, HSE06's valence-band top lies 0.15 eV below r²SCAN+rVV10's, and its conduction-band bottom 0.18 eV above r²SCAN+rVV10's, whose gap is 0.06 eV with the supercell's settings. The chemical potentials are bounded by the crystal's competing phases, calculated in our DFT code with r²SCAN+rVV10 at 0 K. Any lower form of its own formula is ignored.", "p-type limit: −0.85 eV, counted from the valence-band top into the gap, and so inside the band. Only with the Fermi level there would the As vacancy (+) cost nothing. This is in the growth that favours p-type doping most, with chemical potentials, counted from the elements at 0 K, of −2.50 eV for Ca and −0.09 eV for As, in equilibrium with solid Ca₂As₃ from the Materials Project.", "In that growth, with the Fermi level at the valence-band top, the formation energies, in the order in which the donors would pin it, are 0.85 eV for the As vacancy (+), 1.15 eV for As on Ca (+), 3.01 eV for interstitial Ca (2+), 1.55 eV for interstitial As (+), 6.31 eV for the As₂ vacancy (4+), 5.10 eV for the As₂ vacancy (3+, spin 1/2), 5.14 eV for Ca on As (3+), 4.42 eV for the As₂ vacancy (2+, spin 1), 2.81 eV for interstitial Ca (+, spin 1/2), 3.76 eV for the As₂ vacancy (+, spin 1/2) and 4.72 eV for Ca on As (+). Where a defect costs more at a greater charge, by these energies it never takes that charge with the Fermi level in the gap. Around the As vacancy (+), its nearest As (at first 2.56 Å away) moves about 0.05 Å outwards, and its 6 nearest Ca (at first 2.97 to 3.04 Å away) move about 0.1 Å outwards.", "n-type limit: −0.35 eV, counted from the conduction-band bottom into the gap, and so inside the band. Only with the Fermi level there would the As vacancy (3−) and As on Ca (5−) cost nothing. This is in the growth that favours n-type doping most, with chemical potentials, counted from the elements at 0 K, of −2.39 eV for Ca and −0.20 eV for As.", "In that growth, with the Fermi level at the conduction-band bottom, the formation energies, in the order in which the acceptors would pin it, are 1.06 eV for the As vacancy (3−), 1.77 eV for As on Ca (5−), 1.10 eV for interstitial As (3−), 1.52 eV for the As vacancy (4−, spin 1/2), 1.58 eV for As on Ca (3−), 1.16 eV for As on Ca (2−, spin 1/2), 1.58 eV for the Ca vacancy (2−), 1.02 eV for interstitial As (−), 5.11 eV for the As₂ vacancy (5−, spin 1/2), 1.04 eV for As on Ca (−), 1.10 eV for the As vacancy (−), 4.78 eV for the As₂ vacancy (4−), 3.68 eV for Ca on As (3−), 1.53 eV for the Ca vacancy (−, spin 1/2), 4.57 eV for the As₂ vacancy (2−), 3.49 eV for Ca on As (−) and 4.57 eV for the As₂ vacancy (−, spin 1/2). Where a defect costs more at a greater charge, by these energies it never takes that charge with the Fermi level in the gap. Around the As vacancy (3−), its nearest As (at first 2.56 Å away) moves about 0.15 Å inwards, and its 6 nearest Ca (at first 2.97 to 3.04 Å away) move about 0.15 Å outwards.", "The As vacancy (3+), the As vacancy (2+), the As₂ vacancy (6+), the As₂ vacancy (5+), interstitial As (3+), interstitial As (2+), Ca on As (5+), Ca on As (4+), As on Ca (3+) and As on Ca (2+) are left out, since each doesn't hold that charge here, and takes electrons from the valence band or from distant atoms. Whether a defect holds a charge was tested only in PBEsol or r²SCAN, so a state that is left out might be held with the Fermi level between r²SCAN's band edge and HSE06's. The p-type limit lies beyond r²SCAN's own band edge, so such a state could pin the Fermi level sooner. Far inside a band, a charge state that wasn't calculated can form first. So may one that the defect doesn't hold at the band's edge. Such a limit can therefore be too hopeful, by up to about 1 eV.", "The remaining notes are on the crystal's structure and ground state.", "Learned potentials relaxed some other structures of this formula and put them higher, and DFT didn't calculate them, so one may still be lower.", "In r²SCAN+rVV10, a gap as narrow as this crystal's is often half the real one, or less."]}, "run_times": {"this_property": ["Our DFT code, r²SCAN single point, 2 runs (12 atoms): 14 s (36 k-points) and 25 s (441 k-points) on 4 vCPUs (AMD EPYC).", "Our DFT code, r²SCAN single point with band energies (12 atoms, 96 k-points, bands at 65 k-points): 18 s on 16 vCPUs (AMD EPYC).", "Our DFT code, r²SCAN single point with band energies, 2 runs (12 atoms, 96 k-points): 14 s (bands at 6 k-points) and 22 s (bands at 12 k-points) on 4 vCPUs (AMD EPYC).", "Our DFT code, HSE06 single point with band energies (12 atoms, 80 k-points, bands at 2 k-points): 1.9 min on 16 vCPUs (Intel Xeon).", "Our DFT code, r²SCAN single point with band energies (12 atoms, 80 k-points, bands at 4 k-points): 22 s on 4 vCPUs (Intel Xeon).", "Our DFT code, r²SCAN DFPT Γ-point phonons, permittivity and Born charges with their ground state (12 atoms, 96 k-points, 1,400-point k-mesh for the density and further k-points of its own for the field's response): 6.0 min on 16 vCPUs (Intel Xeon).", "pydefect, finite-size charge corrections, 128 runs: 1 to 3 s each on 4 vCPUs (AMD EPYC), summing to 4.7 min.", "Its runs, timed or not, include those on the perfect crystal, and any on an element, but not those behind its hull of competing phases."]}}